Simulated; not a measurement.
{"formula": "Sc7Zr2", "space_group": "P-31m", "property": "magnetic moments under pressure", "method": {"name": "r²SCAN, from cells of slightly less and more volume with the shape and atoms relaxed, at 0 K", "program": "dft", "known_error": "In our tests of r²SCAN on three strongly magnetic metals, the net moment's fall with pressure was within 12% of the measured one in two of them, but three times too small in YFe₂, and in 29 crystals whose d ln m/d ln V was 1 or more, another meta-GGA found no magnetic order in half, and typically differed by a factor of two in the rest."}, "caution": "Some of these results are doubtful; see the notes after them.", "structure": {"cell": {"a": 5.62, "c": 8.045}, "sites": [["Sc", "1a", 0, 0, 0], ["Sc", "6k", 0.334, 0, 0.3251], ["Zr", "2c", "1/3", "2/3", 0]], "relaxed_in": "r²SCAN", "starting_structure": "a calculated one from the Alexandria database"}, "values": {"log_moment_slope_with_log_volume": null, "hydrostatic_bulk_modulus_GPa": null}, "ground_state": {"method": "r²SCAN", "program": "dft", "energy_above_hull_meV_per_atom": 70, "magnetic_order": "antiferromagnetic", "kind_of_order_is_decided_in_this_method": false}, "notes_on_the_results": {"notes": ["Under pressure the energy jumps in a strained cell, as it does where the electrons end in another state, so the numbers that follow may be far off, and don't count as results. With 2% less and more volume (steps of 0.02 in ln V), and the shape and atoms relaxed, in the same magnetic order, the pressure changes by +1.25 and −0.64 GPa, which is a bulk modulus of 47.1 GPa. Each 1% of volume changes a by 0.38% and c by 0.25%. The integral of the spin density's size, which is 0.36 μB per atom, changes by 0.00% when squeezed and by +46.95% when stretched. Those make no single slope, as where the spin state changes. The squeezed side alone gives a d ln m/d ln V of 0.00 and the stretched side 23.48, and neither counts as a result.", "Its elastic constants didn't settle whether the structure is mechanically stable, and these results are for it with its symmetry kept.", "The remaining notes are on the crystal's structure and ground state.", "Another structure of this formula, one built by analogy with a form of Zr₂Ni₇, in space group Cmcm, lies 54 meV per atom below the crystal.", "The magnetic order is undecided, since the lowest states are too close to rank with confidence. DFT often gives a metal weak moments that the real one lacks, so this one's may not be real."]}, "run_times": {"this_property": ["r²SCAN relaxation in a fixed cell, 7 runs (9 atoms, 375 k-points, spin-polarised): from 70 s (2 steps) to 2.3 min (3 steps) on 16 vCPUs (Intel Xeon), summing to 12 min."]}}